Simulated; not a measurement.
{"formula": "La2NiAu", "space_group": "Pmn2_1", "property": "relaxed structure and formation energy", "method": {"name": "r²SCAN", "program": "our DFT code", "known_error": "On alloys and other crystals with few anions or none in our tests, it missed measured formation enthalpies by 0.05 eV per atom and volumes by 1.5% on average. Its competing phases and elements may have used any of our builds. Put on one zero, their energies agreed within 0.13 meV per atom in nine of ten, but about one magnetic run in fifty ended in another state."}, "notes": ["A learned potential took the relaxation's first steps, and DFT finished it. No distortion of lower symmetry was looked for, except any that an order of spins or orbitals brings, so the crystal may be unstable against one.", "The values with spin–orbit coupling rest on a further run, with no atom moved. All the others leave it out. In our tests on six compounds, our DFT code and VASP differed by 0.01 eV per atom on average in the coupling's effect on the formation energy.", "The hull is built from a list of measured and predicted phases of these elements, in the same method. Most of those were relaxed by a learned potential and then loosely by DFT, which in a few left the potential's cell as it was.", "In our tests the cohesive energies of 22 transition metals missed by 0.4 eV per atom on average, and a compound carries its elements' errors in proportion.", "The states at the Fermi level are averaged over about 0.1 eV.", "A label such as La1 counts that element's sites, in the structure's order.", "The formation energy is relative to double hcp La, ferromagnetic fcc Ni and fcc Au."], "structure": {"cell": {"a": 4.519, "b": 7.517, "c": 5.977}, "sites": [["La", "2a", 0, 0.055, 0], ["La", "2a", 0, 0.5777, 0.2134], ["Ni", "2a", 0, 0.2082, 0.5101], ["Au", "2a", 0, 0.7074, 0.7199]], "relaxed_in": "r²SCAN", "before_relaxation": {"source": "a calculated one from the Open Quantum Materials Database", "space_group": "Pmn2_1", "cell": {"a": 4.616, "b": 7.568, "c": 5.874}, "sites": [["La", "2a", 0, 0.0609, 0], ["La", "2a", 0, 0.5729, 0.2335], ["Ni", "2a", 0, 0.21, 0.51], ["Au", "2a", 0, 0.7095, 0.7348]]}}, "values": {"formation_energy_eV_per_atom": -0.548, "energy_above_hull_meV_per_atom": 37, "cohesive_energy_eV_per_atom": 4.53, "band_gap_eV": 0.0, "states_at_fermi_level_per_eV_per_atom": 0.89, "unenhanced_sommerfeld_coefficient_mJ_per_K2_per_mol_of_atoms": 2.09, "density_g_per_cm3": 8.73, "volume_Å3_per_atom": 25.38, "magnetic_order": "none", "formation_energy_with_spin_orbit_eV_per_atom": -0.567, "band_gap_with_spin_orbit_eV": 0.0, "states_at_fermi_level_with_spin_orbit_per_eV_per_atom": 0.88, "dimensions_of_bonding": 3, "is_polar": true, "nearest_neighbours_Å": {"Ni–Au": 2.92, "La–Ni": 3.0}, "neighbours": {"La1": "4 Ni (2 at 3.00, 1 at 3.15 and 1 at 3.26 Å), 3 Au (1 at 3.10 and 2 at 3.17 Å) and 7 La (1 at 3.81, 4 at 3.84 and 2 at 3.96 Å)", "La2": "3 Ni (2 at 3.03 and 1 at 3.30 Å), 4 Au (3 at 3.11 and 1 at 3.18 Å) and 7 La (1 at 3.81, 4 at 3.92 and 2 at 3.96 Å)", "Ni": "2 Au at 2.92 Å and 7 La at 3.00 to 3.30 Å", "Au": "2 Ni at 2.92 Å and 7 La at 3.10 to 3.18 Å"}, "lowest_mixture_of_other_formulas": [{"formula": "LaAu", "space_group": "Cmcm", "share_of_atoms": 0.5, "formation_energy_eV_per_atom": -0.9, "structure_is_from": "the Materials Project"}, {"formula": "LaNi", "space_group": "Cmcm", "share_of_atoms": 0.5, "formation_energy_eV_per_atom": -0.264, "structure_is_from": "the Materials Project"}], "energy_above_that_mixture_meV_per_atom": 34}, "notes_on_the_results": {"notes": ["The crystal lies 37 meV per atom above another structure of this formula, one built by analogy with a form of La₂NiSb, in space group Pnma. That structure has a formation energy of −0.585 eV per atom and 26.2 Å³ per atom, and is listed with 16 atoms in its primitive cell. On its own mesh of k-points, that structure's gap is zero in r²SCAN.", "No lower state came from starting with parallel or opposed spins."]}, "run_times": {"relaxation_and_ground_state": ["The learned potential PET-OMat, first guess at the structure, which DFT may not use (8 atoms): 8 s on 4 vCPUs (Intel Xeon).", "Our DFT code, r²SCAN single point, 9 runs (8 atoms): from 23 s (160 k-points, light settings) to 60 s (160 k-points, spin-polarised, light settings) on 4 vCPUs (Intel Xeon), summing to 6.4 min.", "Our DFT code, r²SCAN single point, 2 runs (16 atoms, 80 k-points, spin-polarised, light settings): 31 to 44 s each on 16 vCPUs (Intel Xeon).", "Our DFT code, r²SCAN relaxation (8 atoms, 200 k-points, 7 steps): 28 s on 16 vCPUs (Intel Xeon).", "Our DFT code, r²SCAN single point with band energies (8 atoms, 224 k-points, bands at 212 k-points): 26 s on 16 vCPUs (Intel Xeon).", "Our DFT code, r²SCAN single point with density of states (8 atoms, 108 k-points, 864-point k-mesh for the density of states): 24 s on 16 vCPUs (Intel Xeon).", "Our DFT code, r²SCAN+SOC single point with density of states (8 atoms, 108 k-points, 864-point k-mesh for the density of states): 78 s on 16 vCPUs (AMD EPYC).", "Together these used 88 vCPU-minutes."]}}